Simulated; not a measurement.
{"formula": "Ca8Cu2Al", "space_group": "C2/m", "property": "electric field gradients and quadrupole couplings", "method": {"name": "r²SCAN", "program": "dft", "known_error": "In our tests on 74 crystals, 83 quadrupole couplings of various elements lay typically 10% from the measured ones, and within 25% four times in five, though small ones can be far off."}, "notes": ["The gradients are for atoms at rest. Vzz is the tensor's principal value of largest size. A coupling is the size of eQVzz/h, for the isotope's tabulated quadrupole moment Q (Stone, IAEA, INDC(NDS)-0833, 2021). A site's number counts its element's sites in the structure's order."], "caution": "Some of these results are doubtful; see the notes after them.", "structure": {"cell": {"a": 9.276, "b": 13.629, "c": 5.657, "beta": 104.35}, "sites": [["Ca", "4g", 0, 0.2406, 0], ["Ca", "4i", 0.3723, 0, 0.1896], ["Ca", "8j", 0.1935, 0.1296, 0.5847], ["Cu", "4h", 0, 0.3168, 0.5], ["Al", "2a", 0, 0, 0]], "relaxed_in": "r²SCAN", "starting_structure": "a calculated one from the Alexandria database"}, "values": {"sites": {"Ca1": {"Vzz_1e21_V_per_m2": 2.55, "asymmetry": 0.06, "isotope": "43Ca", "quadrupole_coupling_size_MHz": 2.52, "highest_NQR_line_MHz": 0.54}, "Ca2": {"Vzz_1e21_V_per_m2": 2.28, "asymmetry": 0.85, "isotope": "43Ca", "quadrupole_coupling_size_MHz": 2.25, "highest_NQR_line_MHz": 0.446}, "Ca3": {"Vzz_1e21_V_per_m2": 1.41, "asymmetry": 0.86, "isotope": "43Ca", "quadrupole_coupling_size_MHz": 1.39, "highest_NQR_line_MHz": 0.275}, "Cu": {"Vzz_1e21_V_per_m2": -0.92, "asymmetry": 0.28, "Vzz_axis": "at 86° to its shortest bond (to Ca)", "isotope": "63Cu", "quadrupole_coupling_size_MHz": 4.92, "highest_NQR_line_MHz": 2.49}, "Al": {"Vzz_1e21_V_per_m2": 0.28, "asymmetry": 0.06, "isotope": "27Al", "quadrupole_coupling_size_MHz": 1.01, "highest_NQR_line_MHz": 0.301}}}, "ground_state": {"method": "r²SCAN", "program": "dft", "energy_above_hull_meV_per_atom": 88, "magnetic_order": "none"}, "notes_on_the_results": {"notes": ["By Löwdin's projections, Cu's d orbitals hold 9.77 electrons, and dxy + dx²−y² − (dxz + dyz)/2 − dz² is −0.01, with z along the axis of Vzz. These counts move charge from anions to cations, so they compare only between sites with like neighbours, and to about 0.03 electron. A positive imbalance makes Vzz more positive, but uneven p orbitals, which aren't counted, often outweigh it.", "At Ca1, Ca2, Ca3 and Al, a coarser mesh of k-points may change the gradient by up to a quarter, or by 0.04 × 10²¹ V/m² where it is small.", "Where the asymmetry is near 1, Vzz's sign and axis say little."]}, "run_times": {"this_property": ["r²SCAN single point with electric field gradients, 2 runs (11 atoms): 13 s (288 k-points) and 21 s (588 k-points) on 16 vCPUs (AMD EPYC).", "r²SCAN single point (11 atoms, 288 k-points): 22 s on 16 vCPUs (AMD EPYC).", "Together these used 15 vCPU-minutes."]}}